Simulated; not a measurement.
{"material": "amorphous In₇₄Zn₂₆ oxide", "nominal_atomic_percent": {"In": 31.22, "O": 57.81, "Zn": 10.97}, "how_its_cells_were_made": "The learned potential PET-MAD-S 1.6 cooled 6 melts of about 100 atoms (starting temperature 3100 to 3700 K) at 69 to 250 K/ps, with its pressure corrected to DFT's, to 45% of their starting temperature, and then to 300 K in a few ps. VASP, in r²SCAN+rVV10 without spin, then relaxed each glass's atoms and volume at 0 K. Springs kept the hot anions from pairing. So fast a quench leaves more disorder than a real glass has, and the composition may really crystallise or unmix.", "cell": "Number 6 of 6. One cell's values scatter about the glass's.", "atoms_in_the_cell": {"In": 30, "O": 56, "Zn": 11}, "structure": {"method": "A learned potential's quench, last relaxed in r²SCAN+rVV10 by our DFT code.", "cubic_cell_side_angstrom": 10.812, "positions_angstrom": {"In": [[0.03, 7.16, 2.96], [0.27, 1.58, 5.4], [9.62, 2.26, 1.93], [1.7, 6.17, 5.77], [6.12, 10.19, 4.97], [10.06, 5.05, 0.36], [5.12, 1.42, 2.56], [2.42, 8.53, 0.81], [7.24, 2.51, 5.04], [4.49, 6.05, 2.92], [7.52, 6.78, 3.49], [1.68, 2.74, 0.09], [4.65, 4.32, 5.7], [4.0, 0.51, 10.28], [2.71, 9.36, 4.23], [8.75, 10.37, 3.48], [2.82, 5.71, 0.19], [5.65, 8.81, 1.8], [6.99, 3.91, 8.57], [8.63, 8.58, 10.16], [8.8, 6.57, 6.99], [6.27, 8.98, 8.25], [1.94, 4.08, 3.19], [2.39, 3.36, 8.01], [0.48, 7.56, 9.0], [0.82, 0.08, 9.36], [8.49, 0.5, 7.41], [10.0, 3.13, 7.99], [0.14, 9.12, 6.08], [7.29, 1.24, 10.61]], "O": [[5.35, 10.69, 1.04], [6.61, 0.81, 6.47], [9.84, 8.91, 2.49], [7.58, 10.38, 9.24], [8.77, 4.83, 8.01], [5.12, 2.79, 4.22], [0.83, 3.28, 6.62], [4.26, 0.06, 4.19], [5.44, 7.15, 8.73], [1.13, 9.29, 7.92], [3.17, 5.27, 4.45], [7.06, 8.85, 3.39], [2.39, 7.03, 9.49], [8.61, 0.46, 1.26], [7.03, 0.79, 3.71], [1.57, 10.66, 5.52], [5.77, 5.97, 4.7], [9.27, 5.95, 2.28], [10.48, 0.95, 7.89], [5.45, 1.88, 9.51], [6.89, 8.16, 0.27], [3.21, 3.99, 9.94], [4.21, 7.32, 0.92], [1.96, 2.15, 3.94], [3.82, 2.45, 6.73], [0.52, 5.28, 4.18], [6.41, 3.77, 6.61], [3.28, 1.71, 1.24], [2.57, 9.85, 10.13], [8.28, 3.45, 3.4], [3.49, 4.58, 1.8], [8.36, 8.22, 8.07], [3.12, 5.18, 7.12], [9.74, 6.72, 10.06], [6.38, 5.89, 1.99], [9.11, 2.24, 6.05], [6.13, 4.73, 10.21], [0.48, 1.06, 0.67], [0.11, 6.97, 6.98], [8.7, 3.51, 0.55], [1.34, 6.8, 1.32], [6.19, 8.63, 6.21], [8.87, 6.4, 4.96], [3.22, 7.89, 6.41], [0.44, 3.93, 9.58], [1.94, 9.81, 2.34], [10.58, 9.29, 10.3], [0.54, 3.74, 1.63], [1.13, 7.95, 4.58], [9.19, 10.09, 5.64], [4.32, 8.13, 3.52], [8.18, 2.21, 8.86], [2.33, 1.57, 9.2], [4.57, 10.33, 8.27], [10.35, 1.02, 3.44], [6.2, 2.56, 1.22]], "Zn": [[7.23, 4.17, 1.68], [9.51, 4.73, 4.02], [4.85, 3.38, 0.03], [1.72, 0.91, 2.38], [3.76, 6.71, 8.09], [4.89, 7.47, 5.49], [10.43, 10.21, 1.23], [5.16, 1.36, 7.63], [3.47, 1.63, 5.06], [5.96, 6.57, 10.56], [3.02, 9.41, 7.71]]}}, "density": {"method": "The volume that VASP's r²SCAN+rVV10 gave after the learned potential's quench.", "known_error": "It was 4% from the measured density (root mean square) in 45 oxide glasses and dense films.", "g_per_cm3": 6.65}, "thermal_conductivity": {"method": "Calculated by the harmonic theory of Allen and Feldman, in r²SCAN+rVV10 without spin, by our plane-wave PAW DFT code. That relaxed the cell's atoms again at its volume, to 0.003 eV/Å, and found its force constants by perturbation theory, at 500 eV and Γ. They were interpolated to 4×4×4 wavevectors, with the long-ranged forces of the Born charges. A mode's diffusivity sums its couplings to the others by the heat flux, and we gave that sum's delta function a Gaussian's standard deviation of 0.95 meV, which is four spacings of the lower half of the modes. The modes have Bose–Einstein statistics, and the structure is frozen at every temperature. Anharmonicity, the long free paths of sound waves, any electrons' heat and a film's interfaces are left out.", "known_error": "It usually reads low, and it failed its check on films. For about 55 bulk oxide glasses at room temperature, it gave a median 0.8 of the measured value, and 0.65 to 1.1 for eight in ten. About a quarter of those were measured as diffusivities, which we multiplied by our own heat capacities. For 19 oxide and nitride films the median was 0.8 too, but that range was 0.5 to 1.6, and it predicted the changes between one laboratory's films no better than assuming none. In–Zn and In–Ga–Zn oxides read 0.45 to 0.75, and no oxide of Hf or Zr could be checked. Other temperatures are nearly unchecked, and the cold values can be much lower still, as Si₃N₄'s was at 100 K.", "at_300_k_w_per_m_k": 0.787, "along_x_y_and_z_at_300_k_w_per_m_k": [0.801, 0.767, 0.793], "by_temperature_w_per_m_k": {"100 K": 0.464, "150 K": 0.597, "200 K": 0.687, "250 K": 0.747, "300 K": 0.787, "400 K": 0.835, "500 K": 0.861, "600 K": 0.876}}, "dielectric_response": {"method": "Perturbation theory in r²SCAN+rVV10 by our DFT code, on a shifted 2×2×2 mesh, with the ions' part from the harmonic modes at Γ. One soft mode can dominate that part in a cell.", "known_error": "These weren't themselves checked against measurements. In 356 oxide cells both constants were a median 2% above those of a method in VASP, whose static constant erred by about 25% against measured oxides. That one was 1.6 to 1.8 times too high for five of nine films with much La or Zr, and only 0.4 to 0.6 of the four highest measured constants, those of Nb₂O₅, SrTa₂O₆, LaLuO₃ and a bismuth borate.", "electronic_dielectric_constant": 4.58, "static_dielectric_constant": 17.1, "mean_born_charges_e": {"In": 3.25, "O": -2.16, "Zn": 2.13}}, "notes_on_the_results": {"remarks": ["2 of the 6 melts showed Bragg peaks at first, and ended amorphous only when cooled again, faster."]}, "run_times": ["r²SCAN+rVV10 relaxation, perturbation theory with a field and Allen–Feldman sums in our DFT code (97 atoms): 767 s on 16 vCPUs (AMD EPYC)."]}